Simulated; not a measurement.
{"formula": "Hf2NbMn3", "space_group": "Amm2", "property": "relaxed structure and formation energy", "method": {"name": "r²SCAN", "program": "dft", "known_error": "On magnetic metals in our tests, it missed measured formation enthalpies by 0.08 eV per atom and volumes by 2% on average. Its competing phases and elements may have used any of our builds. Put on one zero, their energies agreed within 0.13 meV per atom in nine of ten, but about one magnetic run in fifty ended in another state."}, "notes": ["A learned potential took the relaxation's first steps, and DFT finished it. No distortion of lower symmetry was looked for, except any that an order of spins or orbitals brings, so the crystal may be unstable against one.", "The values with spin–orbit coupling rest on a further run, with no atom moved and the spins started along c. All the others leave it out.", "The hull is built from a list of measured and predicted phases of these elements, in the same method. Most of those were relaxed by a learned potential and then loosely by DFT, which in a few left the potential's cell as it was.", "In our tests the cohesive energies of 22 transition metals missed by 0.4 eV per atom on average, and a compound carries its elements' errors in proportion.", "The states at the Fermi level are averaged over about 0.1 eV.", "A label such as Hf1 counts that element's sites, in the structure's order.", "The formation energy is relative to hcp Hf, bcc Nb and antiferromagnetic δ-Mn (lower in r²SCAN than its usual form).", "Our list of phases has no other structure of this formula, so none was compared.", "r²SCAN can give a metal moments that are too large, or that the real one lacks, and can choose the wrong order.", "r²SCAN's large moments on Mn made several metals' volumes over 5% too large in our tests."], "caution": "Some of these results are doubtful; see the notes after them.", "structure": {"cell": {"a": 8.496, "b": 5.298, "c": 8.997}, "sites": [["Hf", "4c", 0.1914, 0, 0], ["Hf", "4c", 0.3216, 0, 0.3229], ["Nb", "4d", 0, 0.2436, 0.2537], ["Mn", "2a", 0, 0, 0.4994], ["Mn", "2b", 0.5, 0, 0.8354], ["Mn", "4c", 0.2629, 0, 0.6608], ["Mn", "4e", 0.5, 0.2444, 0.0771]], "relaxed_in": "r²SCAN", "before_relaxation": {"source": "a calculated one, made by putting other elements into a structure from the Materials Project or the Crystallography Open Database and relaxing it with the learned potential PET-OMat", "space_group": "Amm2", "cell": {"a": 8.255, "b": 5.218, "c": 8.7}, "sites": [["Hf", "4c", 0.2059, 0, 0], ["Hf", "4c", 0.322, 0, 0.3376], ["Nb", "4d", 0, 0.2496, 0.2502], ["Mn", "2a", 0, 0, 0.4978], ["Mn", "2b", 0.5, 0, 0.8386], ["Mn", "4c", 0.271, 0, 0.6649], ["Mn", "4e", 0.5, 0.2472, 0.0827]]}}, "values": {"formation_energy_eV_per_atom": -0.098, "energy_above_hull_meV_per_atom": 45, "cohesive_energy_eV_per_atom": 4.91, "band_gap_eV": 0.0, "states_at_fermi_level_per_eV_per_atom": 0.87, "unenhanced_sommerfeld_coefficient_mJ_per_K2_per_mol_of_atoms": 2.04, "density_g_per_cm3": 10.08, "volume_Å3_per_atom": 16.87, "magnetic_order": "antiferromagnetic", "kind_of_order_is_decided_in_this_method": false, "net_moment_μB_per_formula_unit": 0.0, "formation_energy_with_spin_orbit_eV_per_atom": -0.101, "band_gap_with_spin_orbit_eV": 0.0, "states_at_fermi_level_with_spin_orbit_per_eV_per_atom": 0.88, "dimensions_of_bonding": 3, "is_polar": true, "nearest_neighbours_Å": {"Mn–Mn": 2.53, "Nb–Mn": 2.56, "Hf–Mn": 2.98}, "neighbours": {"Hf1": "8 Mn (3 at 3.01, 2 at 3.08 and 3 at 3.11 Å), 4 Nb (2 at 3.07 and 2 at 3.09 Å) and 4 Hf (1 at 3.11, 1 at 3.25 and 2 at 3.28 Å)", "Hf2": "10 Mn at 2.98 to 3.16 Å, 4 Hf (1 at 3.03, 1 at 3.11 and 2 at 3.28 Å) and 2 Nb at 3.09 Å", "Nb": "4 Mn (1 at 2.56, 1 at 2.66 and 2 at 2.74 Å), 2 Nb at 2.58 and 2.72 Å and 6 Hf (2 at 3.07 and 4 at 3.09 Å) [icosahedron]", "Mn1": "4 Nb (2 at 2.56 and 2 at 2.66 Å), 2 Mn at 2.66 Å and 6 Hf (4 at 3.11 and 2 at 3.16 Å) [icosahedron]", "Mn2 and Mn4": "6 Mn at 2.53 to 2.71 Å and 6 Hf at 2.98 to 3.06 Å [icosahedron]", "Mn3": "4 Mn (2 at 2.54, 1 at 2.55 and 1 at 2.66 Å), 2 Nb at 2.74 Å and 6 Hf (2 at 3.07, 3 at 3.08 and 1 at 3.11 Å) [icosahedron]"}, "lowest_mixture_of_other_formulas": [{"formula": "HfMn2", "space_group": "P6_3/mmc", "share_of_atoms": 0.75, "formation_energy_eV_per_atom": -0.192, "structure_is_from": "the Materials Project"}, {"formula": "Nb", "share_of_atoms": 0.167}, {"formula": "Hf", "share_of_atoms": 0.083}], "energy_above_that_mixture_meV_per_atom": 45}, "notes_on_the_results": {"notes": ["The magnetic order is undecided, since the lowest states are too close to rank with confidence.", "Against the structure on which the magnetic orders were first compared, the lowest one's relaxation strains the crystal by up to 2.4% and shifts atoms by up to 0.14 Å."]}, "run_times": {"relaxation_and_ground_state": ["The learned potential PET-OMat, first guess at the structure, which DFT may not use (12 atoms): 7 s on 4 vCPUs (Intel Xeon).", "r²SCAN single point, 2 runs (12 atoms, spin-polarised): 75 s (180 k-points, light settings) and 77 s (48 k-points) on 4 vCPUs.", "r²SCAN single point (12 atoms, 256 k-points, spin-polarised, light settings): 57 s on 16 vCPUs (AMD EPYC).", "r²SCAN relaxation, with its SCF unconverged (12 atoms, 240 k-points, spin-polarised, 1 step): 26 min on 4 vCPUs (Intel Xeon Platinum 8488C).", "r²SCAN relaxation (12 atoms, 240 k-points, spin-polarised, 12 steps): 21 min on 16 vCPUs (AMD EPYC).", "r²SCAN single point, 18 runs (spin-polarised): from 38 s (12 atoms, 256 k-points, light settings) to 5.3 min (12 atoms, 500 k-points) on 4 vCPUs, summing to 34 min.", "r²SCAN single point, 17 runs (spin-polarised): from 19 s (12 atoms, 256 k-points, light settings) to 2.3 min (12 atoms, 480 k-points) on 16 vCPUs (AMD EPYC), summing to 14 min.", "r²SCAN single point (24 atoms, 240 k-points, spin-polarised): 6 s on one H100 GPU.", "r²SCAN relaxation, 5 runs (spin-polarised): from 2.2 min (24 atoms, 90 k-points, 6 steps) to 6.0 min (12 atoms, 180 k-points, 8 steps) on 4 vCPUs, summing to 19 min.", "r²SCAN relaxation (12 atoms, 180 k-points, spin-polarised, 7 steps): 67 s on 16 vCPUs (AMD EPYC).", "r²SCAN single point with band energies (24 atoms, 240 k-points, bands at 135 k-points, spin-polarised): 2.1 min on 16 vCPUs (AMD EPYC).", "r²SCAN single point with density of states (24 atoms, 54 k-points, 432-point k-mesh for the density of states, spin-polarised): 95 s on 16 vCPUs (AMD EPYC).", "r²SCAN+SOC single point with density of states (24 atoms, 54 k-points, 432-point k-mesh for the density of states): 54 s on one H100 GPU.", "Together these used 16 vCPU-hours and 60 s of an H100."]}}